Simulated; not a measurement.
{"formula": "CdGaON", "space_group": "Pca2_1", "property": "point defect", "of": {"defect": "Ga vacancy"}, "method": {"name": "HSE06 supercell at one k-point, with the atoms held where r²SCAN left them after a search in PBEsol, and corrected for its size", "program": "VASP 6.6.1, with our DFT code for the band gap and the permittivities, and pydefect 0.10.1 for the correction"}, "notes": ["Charges from +3 to −3 were calculated, in a supercell of 64 atoms whose images lie 10.5 Å apart. There, at one mean-value k-point, away from Γ, VASP relaxed 52 defect structures with PBEsol, and then, with r²SCAN, the best at each charge that the defect held. A relaxation stops, often at its first step in the second functional, once it is predicted to gain under 4 meV more in the first or 8 meV in the second, and that gain is counted. One that runs out of steps may have up to 50 meV left. The size correction (after Kumagai and Oba) uses a static permittivity of 10.1 to 12.8 by axis.", "At a charge of −1 or above, the vacancy's holes can bond the anions around it in many ways. So further starting structures brought those anions together, or moved one towards the empty site. The most promising new structures, if any, were also relaxed in r²SCAN, and count where it finds them clearly lower. A still lower one isn't ruled out.", "Only the nearest neighbours are listed, so longer bonds may be left out.", "A shallow level's depth isn't the hybrid's own, since the model takes its mass and permittivity from the study in r²SCAN.", "The remaining notes are on the crystal's structure and ground state.", "The gap of an oxide of Zn, Cd, In or tetravalent Sn in r²SCAN is often half the real one."], "values": {"host_band_gap_eV": 1.65, "stable_charges": [3, 1, 0], "transition_levels": [{"charges": "+3/+1", "above_valence_band_eV": 1.17, "below_conduction_band_eV": 0.49}, {"charges": "+1/0", "above_valence_band_eV": 1.63, "below_conduction_band_eV": 0.02, "kind": "shallow donor"}]}, "structure": {"cell": {"a": 5.803, "b": 6.92, "c": 5.347}, "sites": [["Cd", "4a", 0.0711, 0.1448, 0], ["Ga", "4a", 0.0909, 0.6051, 0.0097], ["O", "4a", 0.0479, 0.1516, 0.4268], ["N", "4a", 0.1042, 0.5937, 0.3694]], "relaxed_in": "r²SCAN", "starting_structure": "a calculated one from the Open Quantum Materials Database"}, "ground_state": {"method": "r²SCAN", "program": "our DFT code", "energy_above_hull_meV_per_atom": 51, "magnetic_order": "none"}, "notes_on_the_results": {"notes": ["VASP then ran HSE06 on four of the defect's structures and on the perfect cell, with the atoms held. Those are the states that were stable in r²SCAN or might become so, and the hybrid hasn't tested any other charge. The valence-band top is the perfect cell's highest level, moved by r²SCAN's step from its k-point to the true top, and the gap of 1.7 eV is HSE06's by our DFT code.", "As the Fermi level rises through the gap, the defect's charge goes from +3 to +1, then 0. (+3/+1) lies 1.17 eV above the valence-band top and 0.49 eV below the conduction-band bottom. It takes more than one electron at once (negative U), and there the charge +2 lies 0.18 eV higher. (+1/0) is shallow: no deeper state of its electron was found, and a hydrogen-like model with a calculated band mass of 0.16 free-electron masses binds it by roughly 0.017 eV. No negative state was found to be stable in the gap.", "Counting from the valence-band top, the study from r²SCAN's energies, in the same gap, has (+3/+1) at 1.07 eV; (+1/0) shallow, about 0.017 eV from the conduction-band bottom by a hydrogen-like model.", "At a charge of +1, one N atom nearby moves 2.1 Å, into the empty site, and then has 2 N at 1.29 to 1.34 Å. At a charge of +3, one N atom nearby moves 2.0 Å, into the empty site, and then has 2 N at 1.29 to 1.32 Å."], "on_the_method": {"known_error": "This sort of defect wasn't checked systematically, but donors' levels deeper than 0.1 eV were 0.3 eV from measured ones on average, and anion vacancies' 0.5 eV."}}, "run_times": {"this_property": ["Our DFT code, r²SCAN single point (16 atoms, 48 k-points): 13 s on 4 vCPUs (Intel Xeon 6975P-C).", "Our DFT code, HSE06 single point (16 atoms, 90 k-points): 99 s on 16 vCPUs (AMD EPYC).", "Our DFT code, r²SCAN single point with band energies (16 atoms, 108 k-points, bands at 4 k-points): 3 s on one H100 GPU.", "Our DFT code, r²SCAN DFPT Γ-point phonons, permittivity and Born charges with their ground state (16 atoms, 120 k-points, 1,188-point k-mesh for the density and further k-points of its own for the field's response): 8.2 min on 16 vCPUs (AMD EPYC).", "pydefect, finite-size charge corrections, 67 runs: 1 to 4 s each on 4 vCPUs, summing to 2.4 min.", "Its runs, timed or not, include those on the perfect crystal, and the semilocal search for the defect's structures."]}}